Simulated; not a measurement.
{"formula": "BeSe", "space_group": "P6_3/mmc", "property": "surface energy and band edges", "of": {"face": "(1 0 -1 0)", "termination": "Se, with 2 Be at 1.01 Å beneath it as cut"}, "method": {"name": "r²SCAN on a slab, with HSE06 for the band edges that are marked so", "program": "dft", "known_error": "In our tests on ten faces, ionisation energies were on average 0.4 eV off in HSE06 and 0.8 in r²SCAN, and up to 1.1 and 1.7 too low (MgO), and seven faces' affinities 0.3 and 0.4 eV off on average, and up to 0.9 and 1.2; the surface energy is untested."}, "notes": ["The cut breaks 20.5 Be–Se (2.46 Å) bonds per nm², for the two new faces together.", "The slab is bare and stoichiometric. A learned potential (PET-OMat) chose its cut and starting positions, from which r²SCAN relaxed it, with its middle held. A reconstruction may have been missed."], "caution": "Some of these results are doubtful; see the notes after them.", "structure": {"cell": {"a": 3.514, "c": 5.549}, "sites": [["Be", "2a", 0, 0, 0], ["Se", "2c", "1/3", "2/3", 0.25]], "relaxed_in": "r²SCAN", "starting_structure": "a calculated one from the Open Quantum Materials Database", "slab": {"atoms": 28, "thickness_A": 21.3, "surface_cell": {"a": 3.51, "b": 5.55, "gamma": 90.0}}}, "values": {"surface_energy_J_per_m2": null, "ionisation_energy_eV": 5.75, "electron_affinity_eV": 4.99, "ionisation_energy_hse06_eV": 5.99, "electron_affinity_hse06_eV": 4.92, "gap_at_face_eV": 0.76, "tensile_surface_stress_averaged_over_directions_N_per_m": 1.7, "outer_atoms_move_out_from_slab_middle_A": {"Se": 0.06}}, "ground_state": {"method": "r²SCAN", "program": "dft", "energy_above_hull_meV_per_atom": 565, "magnetic_order": "none"}, "notes_on_the_results": {"notes": ["Relaxed in a learned potential, the crystal would itself distort in this face's cell. That may have lowered the surface energy by up to 2.89 J/m², so it isn't given as a value. The slab's free planes may have distorted too, so its other values are less sure.", "The remaining notes are on the crystal's structure and ground state.", "The crystal lies 565 meV per atom above another structure of this formula, one from the Materials Project in space group F-43m.", "At its size, the gap in r²SCAN is typically 20 to 40% too narrow, by our tests, and can be under half the real one."]}, "run_times": {"this_property": ["The learned potential PET-OMat, first guess at the structure, which DFT may not use (4 atoms): 10 s on 4 vCPUs (AMD EPYC).", "The learned potential PET-OMat, screening and relaxations of candidate slabs, 3 runs (at most 128 atoms): from 84 s (1 face) to 3.3 min (13 faces) on 16 vCPUs, summing to 6.1 min.", "r²SCAN relaxation in a fixed cell, 4 runs (cell with vacuum): from 12 s (20 atoms, 28 k-points, 4 steps) to 45 s (40 atoms, 16 k-points, 16 steps) on 16 vCPUs (AMD EPYC), summing to 89 s.", "r²SCAN single point, 6 runs: from 7 s (4 atoms, 600 k-points) to 30 s (28 atoms, 30 k-points, cell with vacuum) on 4 vCPUs (AMD EPYC), summing to 89 s.", "r²SCAN single point, 5 runs: from 13 s (28 atoms, 48 k-points, cell with vacuum) to 93 s (56 atoms, 60 k-points, cell with vacuum) on 16 vCPUs (AMD EPYC), summing to 3.3 min.", "r²SCAN single point with band energies, 2 runs (cell with vacuum): 23 s (28 atoms, 48 k-points, bands at 37 k-points) and 33 s (40 atoms, 30 k-points, bands at 22 k-points) on 16 vCPUs (AMD EPYC).", "r²SCAN single point with band energies, 2 runs (4 atoms, bands at 1 k-point): 5 s (320 k-points) and 5 s (384 k-points) on 4 vCPUs (AMD EPYC).", "HSE06 single point with band energies (4 atoms, 320 k-points, bands at 2 k-points): 10 s on 16 vCPUs (AMD EPYC).", "HSE06 single point (20 atoms, 15 k-points, cell with vacuum): 19 s on 16 vCPUs (AMD EPYC).", "Together these used 3.4 vCPU-hours.", "These runs were for 3 cuts of its faces together."]}}